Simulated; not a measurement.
{"step": "SiH2Br2* → SiHBr2* + H*", "face": "HfSi(210)", "about": "Part of a network of reactions for the thermal atomic layer deposition of HfSi on itself. The slab was cut from the crystal at rev-vdW-DF2's lattice (a = 6.878, b = 3.778, c = 5.234 Å), and is 6.0 Å thick, with its lowest 42% of atoms held and Si outermost. In rev-vdW-DF2 it had the lowest surface energy of 39 endings of 9 low-index faces that aren't polar, each in its smallest cell, at chemical potentials midway between those of the film's equilibria with its two neighbouring solids. In rev-vdW-DF2's tests of this slab with Cl, CO and an adatom, a finer k-mesh than the energies' moved an energy of adsorption by up to 0.004 eV (0.2%), a wider cell (where the site was the same) by 0.009 eV (0.5%), and more held layers by 0.07 eV (4.1%), where the percentages are of those energies' mean size.", "method": "Plane-wave PAW DFT in our DFT code. rev-vdW-DF2 made the structures and vibrations, from starts that learned potentials proposed, and r²SCAN+rVV10, optB88-vdW and RPBE are single points on those structures. optB88-vdW is close kin to rev-vdW-DF2, so their agreement shows little, and RPBE has no dispersion, so it binds large fragments too weakly. A star marks what is adsorbed. Each fragment is alone in its cell on a clean face, where a film that grows is crowded and rough. Energies are electronic, with no zero-point energy unless they say so. The slab is Hf24Si24, with its lowest 20 atoms held, in a cell of 1.07 nm² by 22.5 Å, with a dipole correction. Its k-mesh is 2×2 shifted for structures and 3×3 for energies, which are extrapolated from a Gaussian smearing of 0.2 eV. Each energy had a search for lower electronic states. rev-vdW-DF2's also tested for a magnet, and the other methods have spin only where it found one. Wavenumbers are with the slab held still, so by the reduced mass the stretch of a bond to one of its atoms is too low, by up to about half where that atom is much the lighter. Reactants and products are each at their lowest found, and apart, from runs that aren't among those timed here. For a metal complex that any cycle doses, a whole silane, H2, O2, O3 and N2O, that is only among the forms in which it lands from the gas. Free molecules and solids were relaxed in rev-vdW-DF2 too, in cells and meshes of their own, and each method has one cutoff for them and the slab. Atoms count as bonded within 1.22 times the sum of their covalent radii plus 0.1 Å, and hollows of different stacking aren't told apart.", "search": "The learned potential PET-MAD began 18 scans and 40 guesses with the bonds half made, and refined the lowest, which it also tried at 24 other places. Another learned potential climbed from 32 copies of the lowest tops. DFT tried 4 of the lowest paths, and a lower one may exist. Moves between sites and conformers are taken to be faster than the step. One calculator jumped between all these structures, which is the likely cause of any warning on its trajectory's energy.", "known_errors": ["Against 15 barriers of small molecules on Ru, Rh, Ir and NiAl, derived from measurements (three are those of functionals that match molecular beams, one of them RPBE), the mean absolute error was 0.41 eV (46% of the mean size) in rev-vdW-DF2, 0.50 (55%) in r²SCAN+rVV10, 0.35 (39%) in optB88-vdW and 0.16 (18%) in RPBE. On average rev-vdW-DF2 put the 7 from the gas 0.56 eV (77%) too low, the 5 splittings on the surface 0.29 eV (31%) too low and the 3 recombinations 0.28 eV (22%) too high. In rev-vdW-DF2, 29 differences between them of over 0.2 eV (0.87 on average) were 58% off, and 86% had the right sign. So rev-vdW-DF2 missed our pass mark (0.2 eV and 25%, with differences under 50% off and 85% right in sign). RPBE met it. Trends between faces are barely tested. No measured case had a halogen, a precursor or a large ligand, or was on Mo or a silicide.", "A random 162 steps were searched again on PET-MAD alone, about three times as hard and from another seed. In rev-vdW-DF2 its top was over 0.1 eV lower (about 14% of a typical barrier) in 24, and that much higher in 11. Only 10 of the lower ones were converged saddles that lead to the products, and those were at most 0.5 eV lower.", "As a test of the program alone, VASP made r²SCAN+rVV10 single points on the same structures for 1099 steps of smaller fragments without spin. Its barriers differed from our DFT code's by a mean 0.004 eV (0.6% of their mean size), and by at most 0.03."], "outcome": "The top is a saddle that was converged on DFT's forces, with a negative curvature along its mode. DFT relaxations from its two sides gave the structures before and after it. Those could stop at 0.05 eV/Å, so either may be a shelf and no true minimum.", "top_above_the_reactants_eV": {"rev-vdW-DF2": 0.42, "r²SCAN+rVV10": 0.42, "optB88-vdW": 0.48, "RPBE": 0.31, "range": "0.17 eV, 42% of their mean size (0.06 eV without RPBE)"}, "top_above_the_free_molecule_eV": {"rev-vdW-DF2": -1.62, "r²SCAN+rVV10": -1.64, "optB88-vdW": -1.52, "RPBE": -0.57, "range": "1.07 eV, 80% of their mean size (0.12 eV without RPBE)", "signs": "agree"}, "reaction_energy_eV": {"rev-vdW-DF2": -0.15, "r²SCAN+rVV10": -0.12, "optB88-vdW": -0.17, "RPBE": -0.13, "range": "0.05 eV, 35% of their mean size (0.05 eV without RPBE)", "signs": "agree"}, "rates": {"about": "By transition-state theory, at kT/h over the highest in free energy of the top and the two sides, with no tunnelling, diffusion or count of equivalent paths. Where two fragments meet, a constant is per site, and is to be multiplied by both coverages. The adsorbate's atoms vibrate harmonically on a rigid slab, with imaginary modes and those under 50 cm⁻¹ raised to that, which understates the entropy of what is loosely bound.", "°C": [200, 300, 400], "forward": {"rev-vdW-DF2_zero_point_change_to_the_top_eV": -0.08, "rev-vdW-DF2_prefactor_over_the_top_at_300_°C_per_s": "5.4e+12", "log10_rate_constant_per_s": {"rev-vdW-DF2": [9.0, 9.7, 10.2], "r²SCAN+rVV10": [9.0, 9.7, 10.2], "optB88-vdW": [8.4, 9.2, 9.7], "RPBE": [10.2, 10.7, 11.0], "range": [1.8, 1.5, 1.3], "range_without_RPBE": [0.6, 0.5, 0.5]}}, "backward": {"rev-vdW-DF2_zero_point_change_to_the_top_eV": -0.03, "rev-vdW-DF2_prefactor_over_the_top_at_300_°C_per_s": "4.7e+12", "log10_rate_constant_per_s": {"rev-vdW-DF2": [6.9, 7.9, 8.6], "r²SCAN+rVV10": [7.2, 8.2, 8.9], "optB88-vdW": [6.1, 7.2, 8.1], "RPBE": [8.4, 9.1, 9.7], "range": [2.3, 1.9, 1.6], "range_without_RPBE": [1.1, 1.0, 0.8]}}, "from_the_gas": {"about": "Of an ideal gas that is trapped at every collision, and then either leaves or takes this step, on 15 sites a nm².", "collisions_per_site_and_s_at_10_Pa": [5900.0, 5300.0, 4900.0], "log10_chance_per_collision": {"rev-vdW-DF2": [0.0, 0.0, 0.0], "r²SCAN+rVV10": [0.0, 0.0, 0.0], "optB88-vdW": [0.0, 0.0, 0.0], "RPBE": [0.0, 0.0, -0.1], "range": [0.0, 0.0, 0.1], "range_without_RPBE": [0.0, 0.0, 0.0]}}}, "in_rev-vdW-DF2": {"apart": {"SiH2Br2*": "Br to 1 Hf (×2); Si to 2 Hf; H to 1 Hf", "SiHBr2*": "Br to 1 Hf (×2); Si to 1 Hf", "H*": "H to 2 Hf"}, "along_the_path": {"before": {"eV_against_the_top_on_the_structures_mesh": -0.2, "parting_Si2–H4_Å": 1.63, "bonded": "Br to 1 Hf; Si to 2 Hf and 1 Si; H to 1 Hf (×2)"}, "top": {"eV_against_the_top_on_the_structures_mesh": 0.0, "parting_Si2–H4_Å": 2.08, "bonded": "Br to 1 Hf; Si to 2 Hf; H to 1 Hf; H to 1 Hf and 1 Si"}, "after": {"eV_against_the_top_on_the_structures_mesh": -0.02, "parting_Si2–H4_Å": 2.4, "bonded": "Br to 1 Hf; Si to 2 Hf; H to 1 Hf; H to 1 Hf and 1 Si"}}, "at_the_top": {"bonds_to_the_slab_Å": {"Br1–Hf(s)": [2.83], "Si2–Hf(s)": [2.71, 2.73], "H3–Hf(s)": [2.02], "H4–Si(s)": [1.86], "H4–Hf(s)": [2.02]}, "own_bonds_Å": {"Br1–Si2": 2.49, "Si2–H3": 1.6, "Si2–Br5": 2.26}, "bader_charge_e": -1.06, "bader_charges_e": {"Br1": -0.6, "Si2": 1.23, "H3": -0.64, "H4": -0.41, "Br5": -0.64}, "work_function_eV": {"clean": 4.4, "with_it": 4.81}, "d_band_centre_of_the_bonded_atoms_when_clean_eV": 1.4, "largest_move_of_a_slab_atom_Å": 0.26, "wavenumbers_cm-1": "449i 39 46 62 94 114 131 228 248 411 610 697 1217 1261 1549", "structure_Å": "Br1 0.00 0.00 2.23; Si2 1.99 -1.30 1.50; H3 2.68 0.10 1.19; H4 0.70 -2.90 1.12; Br5 2.90 -1.67 3.54; Hf(s) -0.33 1.28 -0.27; Hf(s) 2.71 -0.07 -0.83; Hf(s) 2.02 -3.29 -0.36; Si(s) -0.72 -3.36 -0.01"}}, "doubts": ["Some of these results are doubtful; see the notes after them."], "notes_on_the_results": {"doubts": ["On PET-MAD the molecule broke as it landed in 59 of 112 tries, so it probably also has a faster way to split than this one."]}, "run_times": ["a search for a fragment's poses with the learned potential PET-MAD (53 atoms): 645 s on 16 vCPUs (Intel Xeon).", "a search for a step's saddles with the learned potential PET-MAD (53 atoms): 392 s on 16 vCPUs (Intel Xeon).", "rev-vdW-DF2 search for a saddle and its ends in our DFT code, with the learned potential PET-MAD choosing the steps, 2 runs (53 atoms): 260 to 1,430 s each on 16 vCPUs (AMD EPYC, Intel Xeon).", "rev-vdW-DF2 relaxation of a slab in our DFT code (48 atoms): 69 s on 16 vCPUs (Intel Xeon).", "rev-vdW-DF2 single point on a slab in our DFT code, with a search for lower electronic states, 3 runs (48 to 53 atoms): 25 to 248 s each on 16 vCPUs (AMD EPYC, Intel Xeon).", "r²SCAN+rVV10 single point on a slab in our DFT code, with a search for lower electronic states, 2 runs (48 to 53 atoms): 90 to 112 s each on 16 vCPUs (AMD EPYC).", "optB88-vdW single point on a slab in our DFT code, with a search for lower electronic states, 2 runs (48 to 53 atoms): 50 to 110 s each on 16 vCPUs (AMD EPYC, Intel Xeon).", "RPBE single point on a slab in our DFT code, with a search for lower electronic states, 2 runs (48 to 53 atoms): 24 to 64 s each on 16 vCPUs (AMD EPYC, Intel Xeon).", "searches for saddles and their ends with a learned potential, and not DFT (53 atoms): 16 s on one shared H100.", "rev-vdW-DF2 force constants of an adsorbate by finite differences in our DFT code (53 atoms): 257 s on 16 vCPUs (AMD EPYC)."]}